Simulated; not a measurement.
{"formula": "Pt6Ga2B", "space_group": "Fm-3m", "property": "electric field gradients and quadrupole couplings", "method": {"name": "r²SCAN", "program": "dft", "known_error": "These runs use's own PAW data, which differ from the ground state's."}, "notes": ["The gradients are for atoms at rest. Vzz is the tensor's principal value of largest size.", "Spin–orbit coupling is left out, which can move the gradients at and beside Pt. In our tests it moved some heavy elements' by next to nothing, and Bi's in Bi₂Se₃ by over half.", "We haven't compared a gradient at Pt with measurement, so the known error doesn't cover it."], "structure": {"cell": {"a": 8.064}, "sites": [["Pt", "24e", 0.2562, 0, 0], ["Ga", "8c", 0.25, 0.25, 0.25], ["B", "4a", 0, 0, 0]], "relaxed_in": "r²SCAN", "starting_structure": "a calculated one from the Alexandria database"}, "values": {"sites": {"Pt": {"Vzz_1e21_V_per_m2": -10.8, "asymmetry": 0.0, "Vzz_axis": "along ⟨100⟩ (towards a neighbouring B)"}, "Ga": {"Vzz_1e21_V_per_m2": 0.0}, "B": {"Vzz_1e21_V_per_m2": 0.0}}}, "ground_state": {"method": "r²SCAN", "program": "dft", "energy_above_hull_meV_per_atom": 111, "magnetic_order": "none"}, "notes_on_the_results": {"notes": ["Among the atoms of Pt, Vzz lies along 3 different directions.", "By Löwdin's projections in the DFT code, Pt's d orbitals hold 8.98 electrons, and dxy + dx²−y² − (dxz + dyz)/2 − dz² is +0.20, with z along the axis of Vzz. These counts move charge from anions to cations, so they compare only between sites with like neighbours, and to about 0.03 electron. A positive imbalance makes Vzz more positive, but uneven p orbitals, which aren't counted, often outweigh it.", "The gradient at Pt is what is left of large parts that cancel.", "The remaining notes are on the crystal's structure and ground state.", "Spin–orbit coupling takes the ground state's density of states at the Fermi level from 0.49 to 0.37 per eV per atom."]}, "run_times": {"this_property": ["r²SCAN single point with electric field gradients (9 atoms, 15×15×15 k-mesh): 48 s on 4 vCPUs (Intel Xeon).", "r²SCAN single point with electric field gradients on a coarser k-mesh as a check (9 atoms, 11×11×11 k-mesh): 11 s on 4 vCPUs (Intel Xeon).", "r²SCAN single point (9 atoms, 9×9×9 k-mesh): 11 s on 4 vCPUs (AMD EPYC).", "Together these used 4.7 vCPU-minutes."]}}